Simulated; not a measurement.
{"formula": "Rb2HgTeS", "space_group": "P2_1/m", "property": "orbital make-up of the electronic states", "method": {"name": "r²SCAN+rVV10, with Löwdin's projections of the states", "program": "our DFT code", "known_error": "In our tests on 61 crystals, our DFT code and VASP agreed within 0.05 eV on a centre and 1 point on a share nine times in ten, but another choice of orbitals often changes a share by 10 to 60% of itself, and typically moves a centre by 0.1 eV, or by 0.3 for an early metal's d and 0.7 for a metal's p."}, "notes": ["Our DFT code projects the states on free atoms' orbitals, made orthogonal by Löwdin's method, and our own script averages over energy, so counts and shares are approximate.", "A shell's centre is the mean energy of the middle 80% of its filled states, over all its element's atoms, and its marks are the means around their 10% and 90% points. Its count includes its share of the bonds, so a formally empty shell has one too.", "Energies are from the valence-band top, and states are counted down to −17 eV. A shell may have gaps between its marks, so its centre is a mean and needn't be a level. Weight in a distant band can pull a mark far out, and the centre too.", "The shares of the highest filled and the lowest empty state are means over any states that are degenerate with them. Those within 0.3 eV can differ, since a flatter band nearby can outweigh that state.", "These states are calculated without spin–orbit coupling, which would split Hg 5d, Rb 4p and Te 5p.", "The remaining notes are on the crystal's structure and ground state.", "The gap in r²SCAN+rVV10 is typically 20 to 30% too narrow, by our tests."], "caution": "Some of these results are doubtful; see the notes after them.", "structure": {"cell": {"a": 8.22, "b": 4.623, "c": 10.373, "beta": 106.4}, "sites": [["Rb", "2e", 0.1783, 0.25, 0.3945], ["Rb", "2e", 0.2188, 0.25, 0.9672], ["Hg", "2e", 0.5173, 0.25, 0.7405], ["Te", "2e", 0.6885, 0.25, 0.3028], ["S", "2e", 0.8211, 0.25, 0.8213]], "relaxed_in": "r²SCAN+rVV10", "starting_structure": "a calculated one from the Alexandria database"}, "values": {"filled_shells": {"Rb 4p": {"electrons_per_atom": 6.0, "centre_eV": -10.73, "lower_mark_eV": -11.1, "upper_mark_eV": -10.4}, "Hg 5d": {"electrons_per_atom": 9.9, "centre_eV": -6.76, "lower_mark_eV": -7.1, "upper_mark_eV": -6.4}, "Te 5s": {"electrons_per_atom": 1.9, "centre_eV": -10.51, "lower_mark_eV": -11.1, "upper_mark_eV": -7.8}, "Te 5p": {"electrons_per_atom": 5.0, "centre_eV": -1.56, "lower_mark_eV": -4.2, "upper_mark_eV": -0.7}, "S 3p": {"electrons_per_atom": 5.2, "centre_eV": -1.17, "lower_mark_eV": -3.6, "upper_mark_eV": -0.5}}, "shares_within_0.3_eV_of_the_valence_band_top_percent": {"S 3p": 56, "Te 5p": 36, "Hg 5d": 5, "the rest": 3}, "shares_within_0.3_eV_of_the_conduction_band_bottom_percent": {"Te 5p": 20, "S 3p": 13, "Te 5s": 10, "Hg 5d": 1, "the rest": 56}, "shares_of_the_highest_filled_state_percent": {"S 3p": 51, "Te 5p": 41, "Hg 5d": 6, "the rest": 2}, "shares_of_the_lowest_empty_state_percent": {"Te 5p": 18, "Te 5s": 11, "S 3p": 10, "Hg 5d": 1, "the rest": 59}}, "ground_state": {"method": "r²SCAN+rVV10", "program": "our DFT code", "energy_above_hull_meV_per_atom": 25, "magnetic_order": "none"}, "notes_on_the_results": {"notes": ["The highest energy at which Rb 4p holds most of the states is −10.17 eV, and the next band begins 3.05 eV above that.", "The rest of the states lies in shells that aren't named, such as most elements' outer s, or in no orbital, as between the atoms. At the conduction-band bottom it is so large that the named shells are a poor description. Most metals' empty p shells aren't projected on, so their neighbours' counts and shares take in part of that weight."]}, "run_times": {"this_property": ["Our DFT code, r²SCAN+rVV10 single point with density of states (10 atoms, 72 k-points, 504-point k-mesh for the density of states): 25 s on 16 vCPUs (AMD EPYC)."]}}